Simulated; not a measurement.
{"formula": "FeCo3Ga2", "space_group": "P-3m1", "property": "relaxed structure and formation energy", "method": {"name": "r²SCAN", "program": "dft", "known_error": "On magnetic metals in our tests, it missed measured formation enthalpies by 0.08 eV per atom and volumes by 2% on average. Its competing phases and elements may have used one too. Put on one zero, their energies agreed within 0.13 meV per atom in nine of ten, but about one magnetic run in fifty ended in another state."}, "notes": ["A learned potential took the relaxation's first steps, and DFT finished it. No distortion of lower symmetry was looked for, except any that an order of spins or orbitals brings, so the crystal may be unstable against one.", "The hull is built from a list of measured and predicted phases of these elements, in the same method. Most of those were relaxed by a learned potential and then loosely by DFT, which in a few left the potential's cell as it was.", "In our tests the cohesive energies of 22 transition metals missed by 0.4 eV per atom on average, and a compound carries its elements' errors in proportion.", "The states at the Fermi level are averaged over about 0.1 eV.", "A label such as Co1 counts that element's sites, in the structure's order.", "The formation energy is relative to ferromagnetic bcc Fe, ferromagnetic fcc Co (lower in r²SCAN than its usual form) and α-Ga.", "r²SCAN puts the magnetic metals Cr, Fe and Co too low in energy beside many of their compounds, so one that has been made can seem unstable, most of all where that element is among its competing phases. In our tests, the formation energies of CoSb, Co₂P, Zr₂Co, HfCo₂, FeGe, FeSi and Cr₃Si lay about 0.1 to 0.2 eV per atom above measured ones, but those of Pt's alloys with Cr or Fe (CrPt₃, FePt, FePt₃ and Fe₃Pt) lay about as far below.", "r²SCAN can give a metal moments that are too large, or that the real one lacks, and can choose the wrong order."], "caution": "Some of these results are doubtful; see the notes after them.", "structure": {"cell": {"a": 4.02, "c": 9.912}, "sites": [["Fe", "2d", "1/3", "2/3", 0.1647], ["Co", "2c", 0, 0, 0.2497], ["Co", "2d", "1/3", "2/3", 0.4172], ["Co", "2d", "1/3", "2/3", 0.9169], ["Ga", "1a", 0, 0, 0], ["Ga", "1b", 0, 0, 0.5], ["Ga", "2d", "1/3", "2/3", 0.6724]], "relaxed_in": "r²SCAN", "before_relaxation": {"source": "a guess, made by putting other elements into another crystal's structure, and relaxing or resizing it with learned potentials", "space_group": "P-3m1", "cell": {"a": 4.016, "c": 9.868}, "sites": [["Fe", "2d", "1/3", "2/3", 0.1657], ["Co", "2c", 0, 0, 0.2489], ["Co", "2d", "1/3", "2/3", 0.4167], ["Co", "2d", "1/3", "2/3", 0.9175], ["Ga", "1a", 0, 0, 0], ["Ga", "1b", 0, 0, 0.5], ["Ga", "2d", "1/3", "2/3", 0.6712]]}}, "values": {"formation_energy_eV_per_atom": -0.224, "energy_above_hull_meV_per_atom": 8, "cohesive_energy_eV_per_atom": 4.31, "band_gap_eV": 0.0, "states_at_fermi_level_per_eV_per_atom": 0.25, "unenhanced_sommerfeld_coefficient_mJ_per_K2_per_mol_of_atoms": 0.6, "density_g_per_cm3": 8.91, "volume_Å3_per_atom": 11.56, "magnetic_order": "antiferromagnetic", "kind_of_order_is_decided_in_this_method": true, "net_moment_μB_per_formula_unit": 0.0, "dimensions_of_bonding": 3, "is_polar": false, "nearest_neighbours_Å": {"Co–Ga": 2.42, "Fe–Co": 2.46}, "neighbours": {"Fe": "8 Co (4 at 2.46, 3 at 2.47 and 1 at 2.50 Å) and 6 Ga (3 at 2.83 and 3 at 2.84 Å)", "Co1": "5 Ga (3 at 2.45, 1 at 2.47 and 1 at 2.48 Å), 3 Fe at 2.47 Å and 6 Co at 2.85 Å", "Co2": "7 Ga (3 at 2.46, 3 at 2.49 and 1 at 2.53 Å), 1 Fe at 2.50 Å and 6 Co (3 at 2.84 and 3 at 2.85 Å)", "Co3": "4 Ga (1 at 2.42 and 3 at 2.46 Å), 4 Fe at 2.46 Å and 6 Co at 2.85 Å", "Ga1": "8 Co (6 at 2.46 and 2 at 2.47 Å) and 6 Fe at 2.84 Å", "Ga2": "8 Co (6 at 2.46 and 2 at 2.48 Å) and 6 Ga at 2.88 Å", "Ga3": "8 Co at 2.42 to 2.53 Å, 3 Fe at 2.83 Å and 3 Ga at 2.88 Å"}, "lowest_mixture_of_other_formulas": [{"formula": "Co2FeGa", "space_group": "Fm-3m", "share_of_atoms": 0.667, "formation_energy_eV_per_atom": -0.252, "structure_is_from": "the Materials Project"}, {"formula": "CoGa", "space_group": "Pm-3m", "share_of_atoms": 0.333, "formation_energy_eV_per_atom": -0.189, "structure_is_from": "the Materials Project"}], "energy_above_that_mixture_meV_per_atom": 8}, "notes_on_the_results": {"notes": ["Learned potentials relaxed some other structures of this formula and put them higher, and DFT didn't calculate them, so one may still be lower. The nearest is in space group P4/mmm, and is estimated to lie about 30 meV per atom higher.", "The relaxed crystal is itself among the listed phases, one built by analogy with a form of TiCo₃Ga₂.", "Its electrons could fill whole bands, but these overlap the next by at least 1.38 eV."]}, "run_times": {"relaxation_and_ground_state": ["The learned potential PET-OMat, first guess at the structure, which DFT may not use (12 atoms): 10 s on 4 vCPUs (Intel Xeon).", "r²SCAN single point, 3 runs (12 atoms): from 9 s (400 k-points, light settings) to 23 s (400 k-points, spin-polarised, light settings) on 4 vCPUs (AMD EPYC), summing to 44 s.", "r²SCAN single point, 9 runs (spin-polarised): from 13 s (12 atoms, 576 k-points) to 24 s (24 atoms, 288 k-points) on 16 vCPUs, summing to 2.9 min.", "r²SCAN relaxation, 3 runs (spin-polarised): from 17 s (12 atoms, 243 k-points, 5 steps) to 39 s (24 atoms, 150 k-points, 6 steps) on 16 vCPUs (AMD EPYC), summing to 78 s.", "r²SCAN single point, with its SCF unconverged, 9 runs (12 atoms, 400 k-points, spin-polarised, light settings): 3.5 to 7.3 min each on 4 vCPUs (AMD EPYC), summing to 43 min.", "r²SCAN single point, with its SCF unconverged, 7 runs (24 atoms, 200 k-points, spin-polarised, light settings): 4.3 to 6.7 min each on 16 vCPUs (AMD EPYC), summing to 38 min.", "r²SCAN single point, 20 runs (spin-polarised, light settings): from 45 s to 9.8 min (both of those: 24 atoms, 200 k-points) on 16 vCPUs, summing to 62 min.", "r²SCAN single point, 2 runs (12 atoms, 400 k-points, spin-polarised, light settings): 1.7 to 2.2 min each on 4 vCPUs (AMD EPYC).", "r²SCAN single point, 9 runs (24 atoms, 200 k-points, spin-polarised, light settings): 3.4 to 14 min each on 32 vCPUs, summing to 60 min.", "r²SCAN single point with band energies (24 atoms, 288 k-points, bands at 115 k-points, spin-polarised): 43 s on 16 vCPUs (AMD EPYC).", "Together these used 63 vCPU-hours."]}}